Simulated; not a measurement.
{"formula": "BaAg2OsCl8", "space_group": "P-1", "property": "refractive index and optical absorption", "method": {"name": "r²SCAN+rVV10 by independent particles, moved to HSE06's gap, without excitons, local fields, phonons or spin–orbit coupling", "program": "dft", "known_error": "We have no test on magnets, and in our tests on 54 other crystals with direct gaps over 1.2 eV, it missed the refractive index measured below the gap by 3% on average."}, "notes": ["Spin–orbit coupling, which is left out, may change the gap and this spectrum.", "The onsets share the error of HSE06's gap. In our one test on a magnet of a 4d or 5d metal HSE06's gap was about 2 eV wider than the measured one, and in 44 magnetic insulators of 3d metals it missed by 0.7 eV on average.", "The remaining notes are on the crystal's structure and ground state.", "The ground state's two gaps alone don't show whether spin–orbit coupling has inverted the bands.", "Without a U, the gap in r²SCAN+rVV10 of a compound with moments on an open d shell can be several times too narrow.", "With spin–orbit coupling a gap in r²SCAN+rVV10 is usually too narrow, unless the bands are inverted, so it needn't be nearer the real one than the gap without.", "The magnetic orders were compared without spin–orbit coupling, which is strong on Os, and can change which is lowest.", "r²SCAN+rVV10 can choose the wrong magnetic order, or give one to a crystal that really has none."], "caution": "Some of these results are doubtful; see the notes after them.", "values": {"refractive_index_at_long_wavelengths": 2.19, "electronic_permittivity": 4.78, "refractive_index_at_589_nm": 2.08, "refractive_index_at_589_nm_by_polarisation": {"at 7° from b": 2.29, "nearly perpendicular to the bc plane": 2.13, "perpendicular to the ab plane": 2.3}, "birefringence_at_long_wavelengths": 0.2, "birefringence_at_589_nm": 0.168, "abbe_number": null, "onset_of_direct_absorption_at_1_per_μm_eV": 1.57, "onset_above_band_gap_eV": 0.05, "onset_of_direct_absorption_at_10_per_μm_eV": 1.6, "direct_absorption_at_589_nm_per_μm": 21, "efficiency_of_an_ideal_solar_cell_0.5_μm_thick_by_direct_absorption_percent": 26.3}, "structure": {"cell": {"a": 5.726, "b": 6.494, "c": 8.586, "alpha": 90.37, "beta": 91.31, "gamma": 112.88}, "sites": [["Ag", "2i", 0.0208, 0.5176, 0.2364], ["Ba", "1a", 0, 0, 0], ["Os", "1b", 0, 0, 0.5], ["Cl", "2i", 0.2219, 0.7695, 0.4925], ["Cl", "2i", 0.2607, 0.2341, 0.3136], ["Cl", "2i", 0.2698, 0.2248, 0.6988], ["Cl", "2i", 0.3083, 0.6987, 0.9871]], "relaxed_in": "r²SCAN+rVV10", "starting_structure": "a calculated one from the Alexandria database"}, "ground_state": {"method": "r²SCAN+rVV10", "program": "dft", "energy_above_hull_meV_per_atom": 56, "magnetic_order": "antiferromagnetic"}, "notes_on_the_results": {"notes": ["Every transition is moved up by 1.10 eV, which makes the least direct gap 1.57 eV, as in HSE06. The band gap in HSE06 is 1.52 eV, and without phonons nothing is absorbed between the two.", "The transition across r²SCAN+rVV10's least direct gap is weak: its Kane energy 2|p|²/m is 0.04 eV, as a mean over polarisations. No transition at that point up to 3.0 eV higher has a mean Kane energy of 1 eV. But absorption is strong just above that gap, so the transition across the least direct gap doesn't describe the edge.", "The polarisations' onsets lie close together: their spread, from where one reaches 1 per μm to where all do, is 0.04 eV.", "Up to 9 eV, the mean ε₂, smoothed by 0.1 eV, has 5 peaks, of which the lowest in energy and the most prominent are 2.3 at 1.7 eV, 3.1 at 2.1 eV, 3.8 at 6.7 eV and 4.5 at 8.3 eV.", "Light of 589 nm lies above the direct gap, so the index there is the real part of a complex one, which we haven't tested and which can change fast with the wavelength. The mean index doesn't rise from 656 nm to 486, where it is 2.50 and 1.96, so it has no Abbe number.", "Sunlight (AM1.5G) offers 28.4 mA/cm² above the band gap of 1.52 eV, of which a film 500 nm thick on a mirror, with no reflection at its front, absorbs 23.5 by direct transitions. With only the radiative loss of a perfect absorber with that gap, a film's efficiency would be 26.3%. That is as uncertain as the absorption near the edge.", "The shift exceeds the gap that it corrects, so the strength of the absorption near the edge is uncertain. Where that absorption is strong, the index is uncertain too, even at long wavelengths. In a magnet one shift for all transitions is crude, and those within an ion's own shell, which colour many such crystals, are missing. If p, d or f levels of Os form a band edge, spin–orbit coupling mixes them, which can brighten a weak or forbidden transition, though not one that parity forbids.", "The remaining notes are on the crystal's structure and ground state.", "The crystal's strongest bonds, judged by their lengths, formed layers before its relaxation, and now form a three-dimensional network."]}, "run_times": {"this_property": ["HSE06 single point with band energies (24 atoms, 12 k-points, bands at 6 k-points, spin-polarised): 44 s on 32 vCPUs (AMD EPYC).", "r²SCAN+rVV10 single point with independent-particle optics (24 atoms, 72 k-points, 36-point k-mesh for the optics, 248 bands, k·p interpolation between the k-points, spin-polarised): 2.8 min on 16 vCPUs (Intel Xeon).", "r²SCAN+rVV10 single point with independent-particle optics (24 atoms, 72 k-points, 1 k-point for the optics, 50 empty bands, spin-polarised): 98 s on 16 vCPUs (Intel Xeon).", "Together these used 94 vCPU-minutes."]}}